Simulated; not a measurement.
{"formula": "Na2HBO2", "space_group": "Cmcm", "property": "refractive index and optical absorption", "method": {"name": "r²SCAN by independent particles, moved to HSE06's gap, without excitons, local fields, phonons or spin–orbit coupling", "program": "dft", "known_error": "In our tests on 54 crystals with direct gaps over 1.2 eV, it missed the refractive index measured below the gap by 3% on average, while Abbe numbers were about a quarter too high, and absorption near the edge was often only half the measured."}, "notes": ["The onsets share the error of HSE06's gap. In our tests on 19 crystals other than halides to which it gave over 6 eV, HSE06 missed the measured gap, mostly an edge of absorption, by 0.65 eV on average, and was usually too narrow.", "Coordinates of k are in the reciprocal axes of the conventional cell.", "The remaining notes are on the crystal's structure and ground state.", "The gap in r²SCAN is typically 20 to 30% too narrow, by our tests."], "structure": {"cell": {"a": 10.089, "b": 5.584, "c": 4.825}, "sites": [["Na", "8g", 0.1592, 0.1859, 0.25], ["H", "4c", 0, 0.4522, 0.25], ["B", "4c", 0, 0.6762, 0.25], ["O", "8g", 0.1209, 0.7793, 0.25]], "relaxed_in": "r²SCAN", "starting_structure": "a calculated one from the Alexandria database"}, "values": {"refractive_index_at_long_wavelengths": 1.55, "electronic_permittivity": 2.41, "refractive_index_at_589_nm": 1.57, "refractive_index_at_589_nm_by_polarisation": {"along a": 1.59, "along b": 1.6, "along c": 1.52}, "birefringence_at_long_wavelengths": 0.072, "birefringence_at_589_nm": 0.077, "abbe_number": 45, "onset_of_direct_absorption_at_1_per_μm_eV": 6.25, "onset_above_band_gap_eV": 0.07, "onset_of_direct_absorption_at_10_per_μm_eV": 6.43, "direct_absorption_at_589_nm_per_μm": 0, "efficiency_of_an_ideal_solar_cell_0.5_μm_thick_by_direct_absorption_percent": 0.0}, "ground_state": {"method": "r²SCAN", "program": "dft", "energy_above_hull_meV_per_atom": 72, "magnetic_order": "none"}, "notes_on_the_results": {"notes": ["Every transition is moved up by 0.97 eV, which makes the least direct gap 6.24 eV, as in HSE06. The band gap in HSE06 is 6.18 eV, and without phonons nothing is absorbed between the two.", "The transition across r²SCAN's least direct gap, at a point near k = (0, 0.37, 0), is weak: its Kane energy 2|p|²/m is 0.67 eV, as a mean over polarisations (0.00 along a, 2.0 along b and 0.00 along c). The first transition at that point whose mean Kane energy is 1 eV or more lies 0.28 eV higher.", "Some polarisation reaches 1 per μm at 6.24 eV, and at 6.71 eV all of them do, a spread of 0.47 eV. By axis, it is first reached at 6.71 eV along a, 6.24 eV along b and 6.33 eV along c.", "Up to 13 eV, the mean ε₂, smoothed by 0.1 eV, has peaks of 3.2 at 9.3 eV, 2.5 at 10.4 eV and 1.9 at 11.6 eV."]}, "run_times": {"this_property": ["HSE06 single point with band energies (12 atoms, 48 k-points, bands at 7 k-points): 11 s on 16 vCPUs (Intel Xeon).", "r²SCAN single point with independent-particle optics (12 atoms, 120 k-points, 60-point k-mesh for the optics, 66 bands, k·p interpolation between the k-points): 30 s on 4 vCPUs (Intel Xeon).", "r²SCAN single point with independent-particle optics (12 atoms, 120 k-points, 1 k-point for the optics, 22 empty bands): 9 s on 4 vCPUs (Intel Xeon).", "Together these used 5.5 vCPU-minutes."]}}